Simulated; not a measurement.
{"formula": "La5V2O12", "space_group": "C2", "property": "surface energy and band edges", "of": {"face": "(1 1 0)", "terminations": ["2 O, with V at 0.95 Å beneath it as cut", "La, with 2 O at 0.10 Å beneath it as cut"]}, "method": {"name": "r²SCAN+U (U = 1 eV on V) on a slab", "program": "dft"}, "notes": ["Those differ slightly, which adds to the error of any difference between the runs, and can by itself fail a check.", "The cut breaks 11.4 La–O (2.42 to 2.49 Å) and 3.8 V–O (2.21 Å) bonds per nm², for the two new faces together.", "The slab's two sides differ, so its energy and stress are their means, and any pair of numbers is in the order of the terminations.", "With a U, the d or f electrons at a face may have several states, and no other was sought.", "The slab is bare and stoichiometric. A learned potential (PET-OMat) chose its cut.", "The remaining notes are on the crystal's structure and ground state.", "r²SCAN+U can choose the wrong magnetic order, or give one to a crystal that really has none.", "A U can give moments to a compound with one d electron that really has none, as it does the metal SrVO₃, and VO₂, whose ions really pair.", "With a U, an order of the d orbitals can distort a crystal far more than it really does."], "caution": "Some of these results are doubtful; see the notes after them.", "values": {"mean_surface_energy_J_per_m2": null, "ionisation_energy_eV": null, "electron_affinity_eV": null}, "structure": {"cell": {"a": 12.691, "b": 6.089, "c": 7.765, "beta": 107.44}, "sites": [["La", "2a", 0, 0, 0], ["La", "4c", 0.1879, 0.4975, 0.8554], ["La", "4c", 0.1917, 0.4996, 0.3353], ["V", "2b", 0, 0.2006, 0.5], ["V", "2b", 0, 0.7275, 0.5], ["O", "4c", 0.0015, 0.0182, 0.672], ["O", "4c", 0.0013, 0.5022, 0.3333], ["O", "4c", 0.1501, 0.2599, 0.5727], ["O", "4c", 0.1507, 0.7477, 0.5731], ["O", "4c", 0.1552, 0.7503, 0.0808], ["O", "4c", 0.1556, 0.2483, 0.0815]], "relaxed_in": "r²SCAN+U (U = 1 eV on V)", "starting_structure": "a calculated one from the Alexandria database", "slab": {"atoms": 57, "thickness_A": 16.3, "surface_cell": {"a": 7.04, "b": 7.77, "gamma": 105.7}}}, "ground_state": {"method": "r²SCAN+U", "program": "dft", "energy_above_hull_meV_per_atom": 26, "magnetic_order": "ferromagnetic", "kind_of_order_is_decided_in_this_method": false}, "notes_on_the_results": {"notes": ["As cut, the slab has an electric field inside, from a polar cut or from charge that passes between its sides, and it wasn't relaxed. Another termination of this face needn't have one. Such a field tilts a slab's levels, and makes its energy depend on its thickness. So its figures are unreliable, and none is given as a value.", "The remaining notes are on the crystal's structure and ground state.", "The crystal's relaxation began in space group C2/m with 19 atoms in the primitive cell, and didn't keep that symmetry.", "The magnetic order is undecided, since the lowest states are too close to rank with confidence.", "The gap depends on the order: in r²SCAN+U and on the same k-points, another state, with opposed spins and no net moment, has a gap that is 0.05 eV wider."], "on_the_method": {"known_error": "None applies, since it gives no value."}}, "run_times": {"this_property": ["The learned potential PET-OMat, first guess at the structure, which DFT may not use (19 atoms): 8 s on 4 vCPUs (AMD EPYC).", "The learned potential PET-OMat, screening and relaxations of candidate slabs, 6 runs (at most 96 atoms): from 69 s (1 face) to 5.7 min (14 faces) on 16 vCPUs, summing to 16 min.", "r²SCAN+U single point, with its SCF unconverged (114 atoms, 6 k-points, spin-polarised, cell with vacuum): 19 min on 32 vCPUs (AMD EPYC).", "r²SCAN+U single point, 2 runs (spin-polarised, cell with vacuum): 59 min (57 atoms, 72 k-points) and 2.7 h (114 atoms, 6 k-points) on 32 vCPUs.", "r²SCAN+U single point (57 atoms, 12 k-points, spin-polarised, cell with vacuum): 9.2 min on 16 vCPUs (AMD EPYC).", "r²SCAN+U single point, 4 runs (19 atoms, spin-polarised): from 40 s to 57 s (both of those: 48 k-points) on 4 vCPUs (AMD EPYC), summing to 3.4 min.", "r²SCAN+U single point, 3 runs (spin-polarised, cell with vacuum): from 8.4 min (57 atoms, 56 k-points) to 53 min (114 atoms, 40 k-points) on 32 vCPUs, summing to 1.9 h.", "r²SCAN+U single point, 13 runs (spin-polarised): from 13 s (38 atoms, 4 k-points, cell with vacuum) to 9.7 min (95 atoms, 9 k-points, cell with vacuum) on 16 vCPUs (AMD EPYC), summing to 43 min.", "r²SCAN+U relaxation in a fixed cell, 3 runs (spin-polarised): from 37 s (19 atoms, 48 k-points, 7 steps) to 2.2 min (57 atoms, 9 k-points, cell with vacuum, 8 steps) on 16 vCPUs (AMD EPYC), summing to 4.4 min.", "r²SCAN+U single point with band energies (57 atoms, 12 k-points, bands at 20 k-points, spin-polarised, cell with vacuum): 3.8 min on 16 vCPUs (AMD EPYC).", "r²SCAN+U single point with band energies (19 atoms, 30 k-points, bands at 1 k-point, spin-polarised): 21 s on 4 vCPUs (AMD EPYC).", "HSE06 single point with band energies (19 atoms, 30 k-points, bands at 4 k-points, spin-polarised): 81 s on 16 vCPUs (AMD EPYC).", "HSE06 single point (38 atoms, 4 k-points, spin-polarised, cell with vacuum): 22 min on 16 vCPUs (AMD EPYC).", "Together these used 216 vCPU-hours.", "These runs were for 7 cuts of its faces together."]}}